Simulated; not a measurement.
{"formula": "MnAu3", "space_group": "P4/mmm", "property": "relaxed structure and formation energy", "method": {"name": "r²SCAN", "program": "dft", "known_error": "On magnetic metals in our tests, it missed measured formation enthalpies by 0.08 eV per atom and volumes by 2% on average. Its competing phases and elements may have used any of our builds. Put on one zero, their energies agreed within 0.13 meV per atom in nine of ten, but about one magnetic run in fifty ended in another state."}, "notes": ["A learned potential took the relaxation's first steps, and DFT finished it. No distortion of lower symmetry was looked for, except any that an order of spins or orbitals brings, so the crystal may be unstable against one.", "The values with spin–orbit coupling rest on a further run, with no atom moved and the spins started along c. All the others leave it out.", "The hull is built from a list of measured and predicted phases of these elements, in the same method. Most of those were relaxed by a learned potential and then loosely by DFT, which in a few left the potential's cell as it was.", "In our tests the cohesive energies of 22 transition metals missed by 0.4 eV per atom on average, and a compound carries its elements' errors in proportion.", "The states at the Fermi level are averaged over about 0.1 eV.", "A label such as Au1 counts that element's sites, in the structure's order.", "The formation energy is relative to antiferromagnetic δ-Mn (lower in r²SCAN than its usual form) and fcc Au.", "r²SCAN can give a metal moments that are too large, or that the real one lacks, and can choose the wrong order."], "structure": {"cell": {"a": 3.422, "c": 5.847}, "sites": [["Mn", "1a", 0, 0, 0], ["Au", "1b", 0, 0, 0.5], ["Au", "2h", 0.5, 0.5, 0.2404]], "relaxed_in": "r²SCAN", "before_relaxation": {"source": "a calculated one from the Alexandria database", "space_group": "Pmmm", "cell": {"a": 3.137, "b": 3.548, "c": 6.231}, "sites": [["Mn", "1a", 0, 0, 0], ["Au", "1c", 0, 0, 0.5], ["Au", "2t", 0.5, 0.5, 0.2349]]}}, "values": {"formation_energy_eV_per_atom": -0.212, "energy_above_hull_meV_per_atom": 25, "cohesive_energy_eV_per_atom": 3.59, "band_gap_eV": 0.0, "states_at_fermi_level_per_eV_per_atom": 0.33, "unenhanced_sommerfeld_coefficient_mJ_per_K2_per_mol_of_atoms": 0.78, "density_g_per_cm3": 15.67, "volume_Å3_per_atom": 17.11, "magnetic_order": "antiferromagnetic", "kind_of_order_is_decided_in_this_method": true, "net_moment_μB_per_formula_unit": 0.0, "formation_energy_with_spin_orbit_eV_per_atom": -0.218, "band_gap_with_spin_orbit_eV": 0.0, "states_at_fermi_level_with_spin_orbit_per_eV_per_atom": 0.33, "dimensions_of_bonding": 3, "is_polar": false, "nearest_neighbours_Å": {"Mn–Au": 2.8, "Au–Au": 2.81}, "neighbours": {"Mn": "10 Au (8 at 2.80 and 2 at 2.92 Å)", "Au1": "8 Au at 2.86 Å and 2 Mn at 2.92 Å", "Au2": "4 Mn at 2.80 Å and 6 Au (1 at 2.81, 4 at 2.86 and 1 at 3.04 Å)"}, "shortest_distances_of_other_pairs_Å": {"Mn–Mn": 3.42}, "lowest_mixture_of_other_formulas": [{"formula": "MnAu4", "space_group": "I4/m", "share_of_atoms": 0.625, "formation_energy_eV_per_atom": -0.199, "structure_is_from": "the Materials Project"}, {"formula": "MnAu2", "space_group": "I4/mmm", "share_of_atoms": 0.375, "formation_energy_eV_per_atom": -0.299, "structure_is_from": "the Materials Project"}], "energy_above_that_mixture_meV_per_atom": 25}, "notes_on_the_results": {"notes": ["The crystal's relaxation began in space group Pmmm with 4 atoms in the primitive cell, and ended within 0.03 Å of the higher symmetry of space group P4/mmm.", "Another structure of this formula, one from OQMD in space group Pmmn, lies 15 meV per atom below the crystal. That structure has a formation energy of −0.227 eV per atom and 17.0 Å³ per atom, and is listed with 8 atoms in its primitive cell. On its own mesh of k-points, that structure's gap is zero in r²SCAN."]}, "run_times": {"relaxation_and_ground_state": ["The learned potential PET-OMat, first guess at the structure, which DFT may not use (4 atoms): 9 s on 4 vCPUs (AMD EPYC).", "r²SCAN single point, 21 runs (spin-polarised): from 14 s (4 atoms, 640 k-points, light settings) to 32 s (8 atoms, 350 k-points, light settings) on 4 vCPUs (Intel Xeon), summing to 7.9 min.", "r²SCAN relaxation, 4 runs (spin-polarised): from 26 s (4 atoms, 540 k-points, 10 steps) to 66 s (8 atoms, 1,456 k-points, 6 steps) on 16 vCPUs (Intel Xeon), summing to 3.0 min.", "r²SCAN single point with band energies (8 atoms, 1,456 k-points, bands at 284 k-points, spin-polarised): 46 s on 16 vCPUs (Intel Xeon).", "r²SCAN single point with density of states (8 atoms, 144 k-points, 1,152-point k-mesh for the density of states, spin-polarised): 26 s on 16 vCPUs (Intel Xeon).", "r²SCAN+SOC single point with density of states (8 atoms, 144 k-points, 1,152-point k-mesh for the density of states): 63 s on 16 vCPUs (Intel Xeon).", "Together these used 1.9 vCPU-hours."]}}